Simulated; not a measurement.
{"formula": "CoPTe", "space_group": "Pmn2_1", "property": "band gap", "method": {"name": "HSE06, without phonons or spin–orbit coupling, but for the values that name the coupling", "program": "dft", "known_error": "In our tests on eight compounds of Cr, Fe, Co or Ni without moments, HSE06's gap was always wider than the measured one, by 0.5 to 2.3 eV, about as much as it lay above plain r²SCAN's."}, "notes": ["If this gap lies between the filled and the empty d levels of Co, HSE06 may overstate it, since in pyrite it sets such levels over 1 eV farther apart than GW does (Zhang and Jiang, 2021, Front. Chem. 9, 747972).", "HSE06's band edges were sought on its k-mesh, at points where the ground state's bands lie at or near their edges, and where its own levels pointed to a narrower gap. So a place that symmetry doesn't fix is usually taken from those bands, and is only rough.", "The change that spin–orbit coupling makes to the gap is from HSE06 made self-consistent with it.", "Coordinates of k are in the reciprocal axes of the conventional cell."], "caution": "The crystal's structure or ground state is in some doubt; see the notes after the results.", "values": {"band_gap_eV": 0.11, "gap_type": "indirect", "valence_top_at": "near k = (0, 0.3, 0)", "conduction_bottom_at": "zone-boundary point k = (0.5, 0, 0.5)", "least_direct_gap_eV": 0.78, "least_direct_gap_at": "Γ", "band_gap_with_spin_orbit_eV": 0.06, "least_direct_gap_with_spin_orbit_eV": 0.81}, "structure": {"cell": {"a": 3.65, "b": 4.8, "c": 5.838}, "sites": [["Co", "2a", 0, 0.2837, 0], ["P", "2a", 0, 0.4691, 0.3599], ["Te", "2a", 0, 0.0434, 0.6203]], "relaxed_in": "r²SCAN", "starting_structure": "a guess, made by putting other elements into a known structure and scaling its cell"}, "ground_state": {"method": "r²SCAN", "program": "dft", "energy_above_hull_meV_per_atom": 103, "band_gap_eV": 0.0, "band_gap_with_spin_orbit_eV": 0.0, "magnetic_order": "none"}, "notes_on_the_results": {"notes": ["The remaining notes are on the crystal's structure and ground state.", "Another structure of this formula, one built by analogy with a form of CoPSe, in space group Pbca, lies 48 meV per atom below the crystal."]}, "run_times": {"this_property": ["HSE06 single point with band energies, 2 runs (6 atoms, 180 k-points): 30 s (bands at 4 k-points) and 34 s (bands at 5 k-points) on 16 vCPUs (AMD EPYC).", "HSE06 single point (6 atoms, 180 k-points): 59 s on 16 vCPUs (AMD EPYC).", "HSE06+SOC single point with band energies, 6 runs (6 atoms, 180 k-points): from 3.4 min (bands at 2 k-points) to 7.9 min (bands at 8 k-points) on 16 vCPUs (AMD EPYC), summing to 30 min.", "Together these used 8.4 vCPU-hours."]}}